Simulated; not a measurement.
{"formula": "SnSe2", "space_group": "P-3m1", "property": "Mössbauer parameters", "of": {"nucleus": "119Sn"}, "method": {"name": "r²SCAN+rVV10", "program": "dft", "known_error": "In our tests its isomer shifts missed 27 measured ones by 0.12 mm/s on average, and its splittings were typically a quarter off, and too large for tin(II)."}, "notes": ["The parameters are for atoms at rest. The splitting has the sign of eQVzz, for the excited nucleus's tabulated quadrupole moment Q of −132 mb (Stone, IAEA, INDC(NDS)-0833, 2021).", "The isomer shift is against CaSnO₃ or SnO₂, from the density at the nucleus by a straight line that is fitted to measured shifts. How well it ranks similar crystals hasn't been tested.", "Spin–orbit coupling is left out, which can move the gradients at and beside Sn. In our tests it moved some heavy elements' by next to nothing, and Bi's in Bi₂Se₃ by over half."], "caution": "The crystal's structure or ground state is in some doubt; see the notes after the results.", "structure": {"cell": {"a": 3.825, "c": 6.233}, "sites": [["Sn", "1a", 0, 0, 0], ["Se", "2d", "1/3", "2/3", 0.2529]], "relaxed_in": "r²SCAN+rVV10", "starting_structure": "a measured one from the Crystallography Open Database"}, "values": {"sites": {"Sn": {"isomer_shift_mm_per_s": 1.36, "quadrupole_splitting_mm_per_s": -0.01, "Vzz_1e21_V_per_m2": 0.112, "asymmetry": 0, "Vzz_axis": "along c"}}}, "measured": ["The measured isomer shift of its Sn atoms is 1.36 mm/s, against SnO₂ (quoted by Kurian and Filatov, Journal of Chemical Physics, 2009)."], "ground_state": {"method": "r²SCAN+rVV10", "program": "dft", "energy_above_hull_meV_per_atom": 0, "magnetic_order": "none"}, "notes_on_the_results": {"notes": ["By Löwdin's projections, Sn's valence shell holds 1.26 s and 2.09 p electrons, of which the p orbital along the axis of Vzz holds 0.69 electrons, and the two across it 0.70 each on average. These counts move charge from anions to cations, so they compare only between sites with like neighbours, and to about 0.03 electron. So small an imbalance says little about the gradient. In a few test crystals an s electron was worth about +3.6 mm/s of shift, and a p electron −0.4.", "The remaining notes are on the crystal's structure and ground state.", "At its size, the gap in r²SCAN+rVV10 is typically 20 to 40% too narrow, by our tests, and can be under half the real one."]}, "run_times": {"this_property": ["r²SCAN+rVV10 single point with electric field gradients (3 atoms, 576 k-points): 5 s on 4 vCPUs (AMD EPYC).", "r²SCAN+rVV10 single point (3 atoms, 576 k-points): 5 s on 4 vCPUs (AMD EPYC).", "Together these used 40 vCPU-seconds."]}}